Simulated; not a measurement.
{"formula": "AgInF4", "space_group": "P2_1/c", "property": "refractive index and optical absorption", "method": {"name": "r²SCAN by independent particles, moved to HSE06's gap, without excitons, local fields, phonons or spin–orbit coupling", "program": "dft", "known_error": "In our tests on 54 crystals with direct gaps over 1.2 eV, it missed the refractive index measured below the gap by 3% on average, while Abbe numbers were about a quarter too high, and absorption near the edge was often only half the measured."}, "notes": ["The onsets share the error of HSE06's gap. In our tests on 80 compounds of Cu or Ag, HSE06 missed the measured gap by 0.35 eV on average, and was usually too narrow.", "The remaining notes are on the crystal's structure and ground state.", "r²SCAN puts Cu's and Ag's filled d levels too high, so such a compound's gap is typically 1 to 2 eV too narrow, and can close."], "caution": "Some of these results are doubtful; see the notes after them.", "values": {"refractive_index_at_long_wavelengths": 1.58, "electronic_permittivity": 2.5, "refractive_index_at_589_nm": 1.6, "refractive_index_at_589_nm_by_polarisation": {"at 28° from c": 1.59, "along b": 1.6, "at 36° from a": 1.62}, "birefringence_at_long_wavelengths": 0.026, "birefringence_at_589_nm": 0.028, "abbe_number": null, "onset_of_direct_absorption_at_1_per_μm_eV": 3.56, "onset_above_band_gap_eV": 0.9, "onset_of_direct_absorption_at_10_per_μm_eV": 6.64, "direct_absorption_at_589_nm_per_μm": 0, "efficiency_of_an_ideal_solar_cell_0.5_μm_thick_by_direct_absorption_percent": 2.4}, "structure": {"cell": {"a": 5.882, "b": 5.336, "c": 5.649, "beta": 97.83}, "sites": [["Ag", "2a", 0, 0, 0], ["In", "2d", 0.5, 0, 0.5], ["F", "4e", 0.1866, 0.1479, 0.3856], ["F", "4e", 0.384, 0.6804, 0.2945]], "relaxed_in": "r²SCAN", "starting_structure": "a calculated one from the Open Quantum Materials Database"}, "ground_state": {"method": "r²SCAN", "program": "dft", "energy_above_hull_meV_per_atom": 18, "magnetic_order": "none"}, "notes_on_the_results": {"notes": ["Every transition is moved up by 1.45 eV, which makes the least direct gap 2.66 eV, as in HSE06. That is also its band gap.", "The transition across r²SCAN's least direct gap, at Γ, is forbidden or nearly so: its Kane energy 2|p|²/m is under 0.01 eV. No transition at that point up to 3.0 eV higher has a mean Kane energy of 1 eV.", "Direct absorption that is under 1 per μm, but can still matter in a thick piece, begins at the least direct gap of 2.66 eV.", "Some polarisation reaches 1 per μm at 3.19 eV, and at 3.84 eV all of them do, a spread of 0.66 eV. The first polarisation lies at 30° from c and the last at 11° from a, 79° apart.", "The mean index rises by 0.0176 from 656 to 486 nm, for an Abbe number of 34.3, which doesn't count, since the crystal absorbs at or near those wavelengths.", "Sunlight (AM1.5G) offers 4.4 mA/cm² above the band gap of 2.66 eV, of which a film 500 nm thick on a mirror, with no reflection at its front, absorbs 1.1. With only the radiative loss of a perfect absorber with that gap, a film's efficiency would be 2.4%. That is as uncertain as the absorption near the edge.", "The shift exceeds the gap that it corrects, so the strength of the absorption near the edge is uncertain.", "Spin–orbit coupling, which is left out, narrows the band gap by 0.05 eV, and may move the onsets by as much."]}, "run_times": {"this_property": ["HSE06 single point with band energies (12 atoms, 90 k-points, bands at 7 k-points): 34 s on 16 vCPUs (AMD EPYC).", "r²SCAN single point with independent-particle optics, 2 runs (12 atoms, 90 k-points): 13 s (1 k-point for the optics, 17 empty bands) and 3.6 min (38 empty bands) on 4 vCPUs (AMD EPYC).", "Together these used 24 vCPU-minutes."]}}